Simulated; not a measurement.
{"material": "amorphous B₄₈C₁₈H₁₈Si₁₆ at 1.914 g/cm³", "family": "covalent amorphous films", "design": {"base": "B", "second": "H", "second_percent": 18, "third": "Si", "third_percent": 16, "fourth": "C", "fourth_percent": 18, "packing": 81}, "nominal_atomic_percent": {"B": 48.0, "C": 18.0, "H": 18.0, "Si": 16.0}, "method": "One cell of this glass, which learned potentials quenched from the melt and DFT then relaxed. One cell's values scatter about the glass's. Springs hindered gas molecules from forming while it was hot, and where there is Si they also hinder any O from bonding to C or H. The density is an input. So fast a quench leaves far more dangling bonds than a real film has, and the composition may really crystallise or unmix. VASP then calculated the cells in r²SCAN+rVV10 at one k-point, without spin. A cell counts as relaxed if no force is over 0.15 eV/Å. A learned potential proposes how the ions follow a strain or a field, and directions in which it slides are pinned. That can leave one cell's modulus a fifth too high. The moduli are Voigt's averages, an upper bound. Neighbours are counted within 0.4 Å of the sum of their covalent radii but not across four-membered rings, and their means are over the atoms other than hydrogen. The mean bond length averages each kind of bond's median, and leaves out bonds to hydrogen. The formation energy is from the elements' crystals and molecules, whose runs had their own cutoff and k-meshes, with no correction. The electrons' responses are plain r²SCAN's. The spectrum is of independent electrons on a finer mesh, with the empty bands raised by HSE06's shift. The index is at 633 nm, from ε∞ in a finite field, with that spectrum's dispersion. A defect's absorption can pull a cell's index below √ε∞.", "check_against_measurements": {"summary": "Against measurements on deposited films, at their measured densities, this method's mean error, and its root-mean-square error in a change, were: Young's modulus 15% high and 31% (9 cases, and 4 with no value); index 31% high and 76% (10 cases, and 7 with no value); dielectric constant κ 4% low and 23% (13 cases, and 1 with no value). Over amorphous materials of all sorts, they were 1% high and 2% for 50 bond lengths, and 1% high and 13% for 53 coordination numbers. The index did no better than predicting no change. No formation energy or thermal conductivity was compared.", "properties": {"Young's modulus": {"bar": "missed, with an error in a change of 31%, against a bar of 22% and 143% for predicting no change", "least_change_taken_as_resolved": "37%"}, "dielectric constant κ": {"bar": "missed, with an error in a change of 23%, against a bar of 15% and 40% for predicting no change", "least_change_taken_as_resolved": "27%"}, "mean bond length": {"bar": "missed, with an error in a change of 2.7% among films, against a bar of 2% and 22% for predicting no change", "least_change_taken_as_resolved": "4%"}, "mean coordination number": {"bar": "missed, with an error in a change of 13% (15% among films), against a bar of 10% and 69% for predicting no change", "least_change_taken_as_resolved": "17%"}}, "failed": {"refractive index": "an error in a change of 76%, against a bar of 3.5% and 18% for predicting no change"}}, "atoms_in_the_cell": {"B": 54, "C": 20, "H": 20, "Si": 18}, "density_g_per_cm3": 1.914, "youngs_modulus_gpa": 127.137, "mean_coordination": 4.554, "mean_bond_length_angstrom": 1.832, "formation_energy_ev_per_atom": 0.233, "pressure_gpa": -3.042, "bulk_modulus_gpa": 78.22, "shear_modulus_gpa": 51.72, "hse06_gap_between_levels_at_gamma_ev": 0.563, "failures": ["It gave no response to a field. Its gap in r²SCAN is under 0.25 eV, which is too narrow for a finite field."], "structure_from_the_learned_potential": {"cubic_cell_side_angstrom": 10.54, "positions_angstrom": {"B": [[9.812, 3.15, 6.935], [9.103, 10.225, 4.225], [10.099, 7.36, 1.166], [3.806, 0.212, 7.594], [7.284, 2.237, 3.854], [10.386, 10.261, 1.074], [9.434, 4.71, 6.676], [7.18, 0.263, 4.55], [1.49, 8.625, 9.894], [3.053, 0.655, 2.499], [3.098, 0.903, 9.038], [0.567, 10.168, 10.021], [9.236, 7.987, 10.245], [6.663, 7.428, 3.976], [3.557, 7.24, 9.352], [3.727, 9.803, 9.071], [10.426, 8.747, 9.172], [0.348, 4.512, 3.121], [4.101, 1.937, 8.076], [5.467, 1.051, 10.48], [5.443, 0.913, 7.542], [5.286, 9.808, 8.174], [0.322, 7.295, 10.078], [5.263, 9.898, 9.979], [2.554, 9.887, 4.741], [5.961, 7.267, 8.587], [8.568, 2.075, 7.497], [6.294, 0.419, 9.037], [3.437, 2.973, 3.695], [4.118, 1.989, 9.894], [5.629, 8.441, 0.173], [4.604, 7.851, 6.554], [8.15, 3.659, 5.938], [0.417, 4.128, 6.084], [1.336, 7.753, 0.942], [6.891, 3.005, 8.398], [8.97, 0.346, 6.968], [7.711, 9.223, 2.029], [7.889, 1.137, 2.664], [9.185, 8.92, 1.212], [5.088, 2.154, 4.028], [1.553, 9.592, 0.854], [7.874, 4.888, 3.316], [6.304, 1.714, 6.307], [8.29, 9.178, 6.443], [3.828, 0.297, 10.508], [2.571, 10.461, 6.404], [0.333, 8.8, 1.98], [9.413, 9.779, 10.176], [0.393, 2.467, 5.677], [1.313, 9.417, 6.152], [2.614, 8.898, 7.406], [9.705, 3.921, 8.507], [5.62, 2.017, 8.959]], "C": [[4.679, 3.636, 4.405], [2.969, 10.297, 1.209], [5.072, 7.188, 9.927], [6.015, 7.613, 2.565], [6.399, 8.427, 1.562], [4.361, 6.286, 6.304], [6.238, 1.453, 4.804], [8.105, 3.517, 4.297], [1.96, 0.412, 3.642], [8.393, 10.485, 5.55], [7.82, 10.155, 3.234], [4.194, 1.737, 2.792], [6.84, 8.524, 6.439], [7.386, 6.071, 4.296], [4.821, 8.82, 5.295], [6.238, 8.344, 5.168], [2.768, 8.524, 8.948], [5.805, 8.424, 7.546], [7.227, 2.819, 6.894], [3.731, 8.849, 4.26]], "H": [[3.277, 8.114, 6.733], [3.331, 7.853, 4.039], [3.546, 5.872, 6.899], [5.178, 4.43, 3.853], [4.132, 9.234, 3.324], [0.512, 6.287, 9.469], [1.412, 4.767, 6.189], [9.31, 5.856, 6.944], [5.181, 6.903, 2.395], [4.677, 3.869, 5.463], [4.892, 9.828, 5.695], [8.273, 7.424, 9.812], [6.692, 5.604, 5.013], [5.243, 5.688, 6.53], [3.65, 2.835, 7.418], [6.663, 6.335, 8.325], [4.097, 6.103, 5.261], [3.647, 2.896, 10.506], [8.24, 6.271, 4.96], [3.57, 9.433, 1.543]], "Si": [[6.772, 4.288, 1.329], [0.57, 0.81, 6.848], [2.2, 4.318, 2.693], [2.838, 5.254, 9.682], [9.907, 3.0, 4.002], [9.57, 5.62, 2.248], [5.82, 2.045, 1.71], [8.246, 0.3, 8.89], [8.047, 3.919, 9.701], [2.732, 6.173, 1.336], [9.687, 1.476, 1.839], [1.195, 1.273, 9.048], [0.161, 3.518, 1.288], [4.88, 5.581, 0.341], [0.893, 3.606, 9.572], [2.093, 1.819, 4.797], [10.136, 8.975, 7.21], [0.522, 9.782, 3.748]]}}, "structure_relaxed_by_dft": {"cubic_cell_side_angstrom": 10.54, "positions_angstrom": {"B": [[9.597, 3.031, 6.738], [9.102, 10.162, 4.318], [10.004, 7.315, 1.15], [3.783, 0.13, 7.655], [7.097, 2.412, 3.726], [10.375, 10.188, 1.054], [9.373, 4.692, 6.634], [7.203, 0.405, 4.558], [1.453, 8.547, 9.913], [2.874, 0.605, 2.561], [3.104, 0.84, 9.108], [0.551, 10.093, 10.011], [9.175, 7.968, 10.237], [6.81, 7.517, 4.064], [3.592, 7.172, 9.451], [3.742, 9.746, 9.162], [10.395, 8.687, 9.166], [10.39, 4.303, 3.009], [4.078, 1.865, 8.099], [5.53, 1.079, 10.522], [5.417, 0.837, 7.515], [5.273, 9.762, 8.251], [0.255, 7.241, 10.076], [5.296, 9.881, 10.048], [2.536, 9.885, 4.802], [5.955, 7.216, 8.661], [8.567, 2.118, 7.873], [6.289, 0.384, 9.053], [3.234, 3.109, 3.54], [4.142, 1.958, 9.915], [5.672, 8.446, 0.274], [4.658, 7.755, 6.592], [8.029, 3.63, 5.902], [0.382, 4.1, 6.439], [1.262, 7.686, 0.967], [6.842, 2.989, 8.255], [8.99, 0.366, 7.021], [7.721, 9.259, 2.063], [8.134, 1.263, 2.803], [9.151, 8.896, 1.224], [5.135, 2.274, 3.685], [1.523, 9.522, 0.874], [8.252, 5.105, 3.705], [6.241, 1.584, 6.228], [8.233, 9.315, 6.583], [3.85, 0.276, 0.052], [2.5, 10.236, 6.499], [0.278, 8.753, 2.012], [9.388, 9.736, 10.178], [0.261, 2.429, 5.671], [1.185, 9.323, 6.076], [2.729, 8.895, 7.57], [9.763, 3.671, 8.331], [5.627, 1.992, 8.92]], "C": [[4.588, 3.737, 4.123], [2.918, 10.275, 1.266], [5.114, 7.172, 10.003], [6.141, 7.585, 2.678], [6.441, 8.426, 1.646], [4.452, 6.221, 6.271], [6.124, 1.482, 4.679], [7.861, 3.717, 4.336], [1.816, 0.385, 3.709], [8.378, 0.056, 5.594], [7.909, 10.234, 3.253], [3.805, 1.749, 2.99], [6.83, 8.626, 6.541], [7.995, 6.509, 4.379], [4.841, 8.844, 5.318], [6.235, 8.409, 5.233], [2.785, 8.435, 9.049], [5.811, 8.366, 7.6], [7.257, 2.652, 6.805], [3.744, 8.892, 4.283]], "H": [[3.372, 8.094, 6.816], [3.393, 7.891, 3.988], [4.019, 5.652, 7.103], [4.969, 4.615, 3.591], [4.183, 9.309, 3.369], [0.399, 6.206, 9.489], [1.458, 4.507, 6.743], [8.984, 5.787, 6.88], [5.345, 6.832, 2.527], [4.638, 3.919, 5.197], [4.82, 9.789, 5.862], [8.189, 7.427, 9.816], [7.995, 6.36, 5.462], [5.415, 5.746, 6.045], [3.603, 2.744, 7.432], [6.631, 6.25, 8.366], [3.801, 6.062, 5.404], [3.66, 2.87, 10.509], [8.871, 7.167, 4.181], [3.531, 9.444, 1.676]], "Si": [[7.158, 4.425, 0.859], [0.545, 0.744, 6.864], [1.791, 4.351, 2.668], [2.883, 5.176, 9.741], [9.515, 2.738, 3.979], [9.198, 5.476, 1.817], [6.58, 2.166, 1.584], [8.223, 0.286, 8.915], [8.05, 4.125, 9.213], [2.658, 6.124, 1.36], [9.65, 1.429, 1.576], [1.21, 1.196, 9.06], [0.046, 3.497, 1.093], [4.911, 5.528, 0.37], [0.926, 3.536, 9.463], [1.82, 2.014, 4.524], [10.115, 8.866, 7.202], [0.498, 9.605, 3.884]]}}, "run_times": ["melt and quenches on learned NEPs in LAMMPS, and an anneal on PET-MAD-S 1.6, 6 runs (112 to 116 atoms): 5,929 to 6,456 s each on 4 vCPUs (AMD EPYC).", "r²SCAN+rVV10 relaxation in VASP, 6 runs (112 to 116 atoms): 610 to 1,330 s each on 16 vCPUs (AMD EPYC, Intel Xeon).", "r²SCAN response to a field in VASP, 3 runs (112 to 115 atoms): 837 to 1,378 s each on 16 vCPUs (AMD EPYC, Intel Xeon).", "r²SCAN+rVV10 force constants in VASP, 3 runs (112 to 115 atoms): 604 to 968 s each on 16 vCPUs (AMD EPYC).", "r²SCAN+rVV10 elastic constants in VASP, 5 runs (112 to 116 atoms): 807 to 1,616 s each on 16 vCPUs (AMD EPYC, Intel Xeon).", "HSE06 levels in VASP, 4 runs (112 to 115 atoms): 61 to 101 s each on 16 vCPUs (AMD EPYC, Intel Xeon).", "r²SCAN optical spectrum in VASP, 4 runs (112 to 115 atoms): 247 to 548 s each on 16 vCPUs (AMD EPYC, Intel Xeon).", "r²SCAN response to a field in VASP, with no result: 61 s on 16 vCPUs (AMD EPYC).", "r²SCAN+rVV10 elastic constants in VASP, with no result: 292 s on 16 vCPUs (Intel Xeon)."]}